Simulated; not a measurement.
{"formula": "CsSnI3", "space_group": "Pnma", "property": "relaxed structure and ground state", "method": {"name": "r²SCAN+rVV10", "program": "dft", "spin_orbit_shift_from": {"band gap": "r²SCAN+rVV10+SOC", "formation energy": "r²SCAN+rVV10+SOC"}, "in_general": "The crystal is relaxed with density functional theory in a plane-wave PAW code, using r²SCAN+rVV10, with spin. That is r²SCAN, a meta-GGA functional, with the nonlocal rVV10 term for dispersion forces. DFT starts from a learned potential's guess (PET-MAD or PET-OMat) where that lies near the starting structure, and from the starting structure too where the guess goes far. A few collinear magnetic orders are tried wherever a moment survives, and the relaxation keeps the starting symmetry unless such an order lowers it. All this is at 0 K, for perfectly ordered crystals, without zero-point energy, spin–orbit coupling or a Hubbard U.", "caveats": ["Two forms have this group. This is the black perovskite, and the yellow form is calculated apart."]}, "caution": "Some of these results are doubtful; see the notes after them.", "structure": {"cell": {"a": 8.816, "b": 12.326, "c": 8.381}, "sites": [["Cs", "4c", 0.07, 0.25, 0.526], ["Sn", "4a", 0, 0, 0], ["I", "4c", 0.0018, 0.25, 0.0623], ["I", "8d", 0.1992, 0.5311, 0.3055]], "relaxed_in": "r²SCAN+rVV10", "starting_structure": "a calculated one from the Materials Project", "before_relaxation": {"space_group": "Pnma", "cell": {"a": 8.678, "b": 12.624, "c": 8.73}, "sites": [["Cs", "4c", 0.005, 0.25, 0.4906], ["Sn", "4a", 0, 0, 0], ["I", "4c", 0.0004, 0.25, 0.0198], ["I", "8d", 0.2024, 0.5083, 0.2972]]}}, "values": {"volume_Å3_per_atom": 45.54, "density_g_per_cm3": 4.61, "formation_energy_eV_per_atom": -1.055, "cohesive_energy_eV_per_atom": 2.78, "band_gap_eV": 0.81, "least_direct_gap_eV": 0.81, "formation_energy_with_spin_orbit_eV_per_atom": -1.038, "band_gap_with_spin_orbit_eV": 0.49, "magnetic_order": "none"}, "notes_on_the_results": {"notes": ["Relaxed CsSnI₃: space group Pnma, 20 atoms in the primitive cell, 45.54 Å³ per atom, 4.61 g/cm³", "Neighbours: Cs has 9 I at 3.86 to 4.53 Å [1 more I at 5.06 Å]. Sn has 6 I (4 at 3.13 and 2 at 3.14 Å) [SnI₆ octahedron]. I1 has 2 Sn at 3.13 Å (161° apart) and 3 Cs (1 at 3.88, 1 at 3.93 and 1 at 4.53 Å). I2 has 2 Sn at 3.13 and 3.14 Å (152° apart) and 3 Cs (1 at 3.86, 1 at 4.09 and 1 at 4.11 Å).", "DFT ends in this structure both from the starting structure and from a learned potential's guess.", "Formation energy: −1.055 eV per atom, from bcc Cs (space group Im-3m), grey Sn (space group Fd-3m) and solid I₂ (space group Cmce).", "Magnetism: no moments survive from a start with parallel spins.", "Band gap (r²SCAN+rVV10): 0.81 eV, direct, at Γ.", "Band gap in r²SCAN+rVV10, with spin–orbit coupling: 0.49 eV, against 0.81 eV without it. The edges weren't searched for, so the gap with it may be narrower. With it the gap is direct, or nearly so.", "In r²SCAN+rVV10 the coupling raises the formation energy by 0.017 eV per atom, to −1.038."], "on_the_method": {"caveats": ["The edges weren't searched for, so the gap with spin–orbit coupling may be narrower. With it the gap is direct, or nearly so."]}}, "run_times": {"this_calculation": ["r²SCAN+rVV10 single point, 2 runs (20 atoms, 18 k-points, spin-polarised): 14 to 25 s each on 16 vCPUs.", "r²SCAN+rVV10 single point (20 atoms, 18 k-points): 16 s on 4 vCPUs (AMD EPYC).", "r²SCAN+rVV10 relaxation, 3 runs (20 atoms): from 12 s (54 k-points, 2 steps) to 36 s (24 k-points, 6 steps) on 16 vCPUs, summing to 65 s.", "r²SCAN+rVV10 single point with band energies, 5 runs (20 atoms, 24 k-points): from 13 s to 22 s (both of those: bands at 10 k-points) on 16 vCPUs (AMD EPYC), summing to 88 s.", "r²SCAN+rVV10+SOC single point with band energies (20 atoms, 18 k-points, bands at 11 k-points): 39 s on 16 vCPUs (AMD EPYC).", "Together these used 63 vCPU-minutes."]}}